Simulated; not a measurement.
{"formula": "Li2CrO2", "space_group": "Immm", "property": "magnetic ground state among collinear orders", "method": {"name": "r²SCAN+U (U = 1 eV on Cr)", "program": "dft", "known_error": "On oxides and halides with a U in our tests, it told rightly whether a magnet has a net moment or is an antiferromagnet in 158 of 184, missed measured ordered moments by 0.3 μB on average, and gave an order to 10 of 11 that really have none. Its competing phases and elements may have used any of our builds. Put on one zero, their energies agreed within 0.13 meV per atom in nine of ten, but about one magnetic run in fifty ended in another state."}, "notes": ["The moments are spins alone, and a site's is that within a sphere whose radius is about 0.4 of its atom's shortest bond.", "In our tests on oxides, the gap in r²SCAN with a U missed measured ones by 0.5 eV on average, and was about as often too wide as too narrow."], "caution": "Some of these results are doubtful; see the notes after them.", "values": {"magnetic_order": "antiferromagnetic", "kind_of_order_is_decided_in_this_method": true, "net_moment_μB_per_formula_unit": 0.0, "site_moments_μB": {"Cr": [2.9, -2.9]}, "list_of_orders": [{"order": "the ground state's order (spins opposed in all of the Cr–Cr pairs at 2.94 Å, all at 3.65 Å and half at 5.31 Å)", "energy_meV_per_magnetic_atom": -153}, {"order": "spins opposed in half of the Cr–Cr pairs at 2.94 Å, all at 3.65 Å and half at 5.31 Å", "energy_meV_per_magnetic_atom": -134}, {"order": "spins opposed in none of the Cr–Cr pairs at 2.94 Å, all at 3.65 Å and half at 5.31 Å", "energy_meV_per_magnetic_atom": -113}, {"order": "spins opposed in half of the Cr–Cr pairs at 2.94 Å, half at 3.65 Å and 3/4 at 5.31 Å", "energy_meV_per_magnetic_atom": -87}, {"order": "parallel spins", "energy_meV_per_magnetic_atom": 0}]}, "structure": {"cell": {"a": 2.895, "b": 3.617, "c": 9.594}, "sites": [["Li", "4i", 0, 0, 0.2844], ["Cr", "2a", 0, 0, 0], ["O", "4j", 0.5, 0, 0.1449]], "relaxed_in": "r²SCAN+U (U = 1 eV on Cr)", "starting_structure": "a calculated one from the Materials Project"}, "ground_state": {"method": "r²SCAN+U", "program": "dft", "energy_above_hull_meV_per_atom": 57}, "notes_on_the_results": {"notes": ["By their coarse meshes of k-points, the list's energies can be several meV off.", "The crystal's relaxation began in space group C2/m with 10 atoms in the primitive cell, and ended within 0.03 Å of the higher symmetry of space group Immm.", "Learned potentials relaxed some other structures of this formula and put them higher, and DFT didn't calculate them, so one may still be lower.", "The lowest calculated mixture of competing phases rests on the fitted energy of Cr, with which that metal's compounds are usually off by 0.1 eV for each of its atoms, and seldom by over 0.3. Alloys and other metal-rich compounds of Cr are left out in r²SCAN+U, and one of them might lower the mixture.", "Spins are opposed in all of the Cr–Cr pairs at 2.90 Å and in all at 3.62 Å. The spins form alternating (110) layers, 2.3 Å apart.", "This is the lowest state found from 12 collinear starts. The list's distances and energies, per Cr, are from rougher runs with fewer k-points, on the structure relaxed from parallel spins. With the two compared states relaxed and with the full k-points, this state lies 163 meV per Cr below parallel spins. The list leaves out further states, from −87 up.", "The electrons with a U may settle in several states, and this is the lowest that a search found in this cell."]}}